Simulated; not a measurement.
{"formula": "Cu2ZnGeTe4", "space_group": "I-4", "property": "barrier to an atom's migration", "of": {"atom": "Cu", "mechanism": "interstitial", "path": "the easiest that leads in all three directions"}, "method": {"name": "r²SCAN+rVV10 in a supercell, on paths from nudged elastic bands in the learned potential PET-MAD", "program": "The DFT code, with UPET 0.3.1 and ASE 3.30 for the paths", "known_error": ""}, "notes": ["The barrier is the least energy, above the lowest form of one isolated interstitial, at which the hops that were found join into one network in three directions. The energy to make the interstitial, its binding to other defects, and zero-point motion are left out.", "The potential's own figures, the hops' lengths and the size corrections come from structures that the learned potential PET-MAD relaxed and DFT didn't. The potential was trained on r²SCAN.", "Each energy has its own size correction, for the strain between the defect and its periodic copies, which the potential finds in a cell of 320 atoms.", "The search follows a limited number of forms and hops, and can miss a lower path.", "Fixed settings of the search for hops, unless a run says otherwise: BFGS relaxes the defect's forms to 0.015 eV/Å or for 150 steps, whichever comes first. Each hop is first relaxed halfway along, in up to 5 of the roomiest ways past the atoms in between. Only hops that may bear on a barrier, and a few more, get a band, by one of those ways. Another way gets one only if its middle lies below that band's top, so a lower way can be missed. A band starts with 5 to 9 images between its ends, and has springs of 1 eV/Å² and the improved tangent. FIRE moves it to 0.3 eV/Å or for 25 steps, and then, with its top image climbing and looser limits for the others, to 0.04 eV/Å or for 80 steps. A band that passes a resting place is split there. A top image that hasn't settled is then moved on its own, by BFGS. A hop is given up if its ends relax to other places, if over 0.12 eV/Å is left on its top image, or if an atom jumps over 2.2 Å between images. In a larger cell BFGS relaxes each form and saddle to 0.01 eV/Å or for 110 steps, with a saddle kept from moving along its unstable mode, or along its band if none is found. It counts as lost there if its fastest atom's distance to one of its 4 nearest neighbours changes by over 0.3 Å. Any band still running 120 minutes into the search is stopped, and so is any relaxation at 180 minutes.", "Fixed settings of the denser bands in PET-MAD: up to 12 hops that still have no saddle, and may decide the easiest path or the barrier that was asked for, get such bands from two starts, and keep the lower. Those have 7 to 35 images between their ends, whatever number the run has set, and springs of 5 eV/Å². FIRE moves them whole for up to 250 steps, and only then do their top images climb, by BFGS. They are given up 220 minutes into the search, and in this potential the search's other two limits on time are 180 minutes longer than usual.", "Fixed settings of DFT's correction of a hop: it takes up to 10 quasi-Newton steps, which start from the potential's force constants and move no atom over 0.2 Å. They end once the next is predicted to change the energy by under 0.02 eV, or 0.06 after the last that is allowed, and that change is added. A saddle whose first forces reach 0.15 eV/Å (rms) is also tested by a step off it, if any step is left.", "The values leave out spin–orbit coupling.", "The remaining notes are on the crystal's structure and ground state.", "r²SCAN+rVV10 puts Cu's and Ag's filled d levels too high, so such a compound's gap is typically 0.6 to 1.1 eV too narrow, and can close."], "caution": "Some of these results are doubtful; see the notes after them.", "structure": {"cell": {"a": 5.991, "c": 11.923}, "sites": [["Cu", "2a", 0, 0, 0], ["Cu", "2c", 0, 0.5, 0.25], ["Zn", "2b", 0, 0, 0.5], ["Ge", "2d", 0, 0.5, 0.75], ["Te", "8g", 0.239, 0.2491, 0.1236]], "relaxed_in": "r²SCAN+rVV10", "starting_structure": "a calculated one from the Materials Project"}, "values": {"barrier_in_all_three_directions_eV": 0.2, "hops_calculated_in_DFT": [{"between": "form B and form A", "length_Å": 1.47, "saddle_above_the_lowest_form_eV": 0.09}, {"between": "form B and form D", "length_Å": 1.51, "saddle_above_the_lowest_form_eV": 0.14}, {"between": "form A and form C", "length_Å": 1.53, "direction": "along ⟨221⟩", "saddle_above_the_lowest_form_eV": 0.14}, {"between": "form D and form C", "length_Å": 1.48, "saddle_above_the_lowest_form_eV": 0.17}, {"between": "form B and form A", "length_Å": 3.87, "saddle_above_the_lowest_form_eV": 0.2}, {"between": "form B and form B", "length_Å": 3.73, "saddle_above_the_lowest_form_eV": 0.2}], "energy_above_the_lowest_form_eV": {"form B": 0.0, "form A": 0.02, "form D": 0.11, "form C": 0.13}, "neighbours_of_the_moving_atom": {"at_the_limiting_saddle": "4 Te at 2.59 to 2.96 Å and 1 Ge at 2.66 Å", "nearest_other_atom_there": "Cu at 2.65 Å", "nearest_Te_there_had_they_not_moved": "2.41 to 3.02 Å"}, "size_correction_in_the_barrier_eV": 0.0, "by_the_learned_potential_alone": {"barrier_in_all_three_directions_eV": 0.26, "energies_along_the_limiting_hop_without_size_correction_eV": [0.01, 0.09, 0.24, 0.22, 0.26, 0.24, 0.19, 0.16, 0.12, 0.08, 0.0], "limiting_hop_bows_by_Å": 1.4}}, "ground_state": {"method": "r²SCAN+rVV10", "program": "dft", "energy_above_hull_meV_per_atom": 11, "magnetic_order": "none"}, "notes_on_the_results": {"notes": ["The supercell has 64 atoms and repeats every 12.0 Å, with the crystal's lattice held. The interstitial is neutral, since the crystal comes out as a metal. If the real one has a gap, its interstitial may be charged, and have another barrier.", "As the potential relaxes it, without DFT, the interstitial can rest in several forms. Form A is at (0.15, 0.14, 0.82), with 1 Ge at 2.60 Å, 3 Te at 2.61 Å and 2 Cu at 2.45 Å. Form B, which is as low, is at (0.18, 0.68, 0.09), with 1 Zn at 2.55 Å, 3 Te at 2.64 to 2.71 Å and 2 Cu at 2.44 Å. Form C, which is 0.05 eV higher, is at (0.50, 0.50, 0.25), with 4 Te at 2.68 Å, 1 Zn at 3.06 Å, 2 Ge at 3.13 to 3.16 Å and 3 Cu at 2.79 to 2.84 Å. Form D, which is 0.06 eV higher, is at (0.13, 0.14, 0.33), with 1 Zn at 2.54 Å, 3 Te at 2.57 to 2.64 Å, 1 Ge at 2.67 Å and 1 Cu at 2.45 Å.", "For 1 of the other forms, DFT's energy is that of a structure which the potential relaxed and DFT didn't, since DFT's forces on it were already small.", "On the potential's interstitial and saddle, r²SCAN+rVV10 found forces of 0.07 eV/Å (rms). Relaxing them in r²SCAN+rVV10 moved atoms by up to 0.14 Å. That took 1 step for the interstitial and 1 step for the saddle.", "Of 40 candidate hops, the potential has a finished band for 28. The search dropped 5 of the 40 beforehand, for lying over about 5 eV halfway or for sliding to another resting place. With no correction for the cell's size, it has the limiting hop's top at 0.26 eV. The lowest hops that this calculation left to the potential are one from form B to form B, of 3.07 Å along ⟨110⟩, with its top at 0.24 eV; one from form B to form D, of 3.84 Å, at 0.26 eV; one from form B to form B, of 3.75 Å, at 0.26 eV. Those with no finished band include one from form B to form D, in which 2 atoms move, by 2.47 and 2.45 Å, whose roughly relaxed middle lies at 0.46 eV.", "The easiest path, which crosses the crystal in the ab plane, takes 0.17 eV, by a calculation that rests partly on structures which only the potential relaxed.", "In the supercell the potential has 0.08 eV for the saddle that limits its own easiest path, and on the same structures, with no atom moved, a second potential, PET-OMat, has 0.04 eV."]}, "run_times": {"this_property": ["The learned potential PET-MAD, relaxations and nudged elastic bands for an interstitial's hops, then single points of the smaller cell in PET-OMat (65 atoms, at least 28 paths, minima and saddles relaxed again with 321 atoms): 13 min on 16 vCPUs (Intel Xeon).", "The learned potential PET-MAD, finite-difference Hessian to precondition DFT's steps, 10 runs (65 atoms): 50 to 66 s each on 4 vCPUs (AMD EPYC), summing to 10 min.", "r²SCAN+rVV10 single point, 16 runs (65 atoms, 32 k-points): 2.0 to 3.6 min each on 16 vCPUs (AMD EPYC), summing to 41 min.", "r²SCAN+rVV10 single point, 3 runs (65 atoms, 32 k-points): 1.8 to 2.4 min each on 16 vCPUs (AMD EPYC), summing to 6.1 min.", "Together these used 17 vCPU-hours."]}}